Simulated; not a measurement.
{"formula": "TiNI", "space_group": "Pmmn", "property": "point defect", "of": {"defect": "Te on I's site"}, "method": {"name": "HSE06 supercell at one k-point, with the atoms held where r²SCAN+rVV10 left them after a search in PBEsol, and corrected for its size", "program": "VASP 6.6.1, with our DFT code for the band gap and the permittivities, and pydefect 0.10.1 for the correction", "known_error": "Only two deep acceptors' levels were checked, which were 0.06 and 0.13 eV deeper than measured; those tests had no host whose gap r²SCAN closes."}, "notes": ["Only the nearest neighbours are listed, so longer bonds may be left out."], "caution": "Some of these results are doubtful; see the notes after them.", "structure": {"origin_choice": 2, "cell": {"a": 3.521, "b": 3.928, "c": 9.026}, "sites": [["Ti", "2a", 0.25, 0.25, 0.0777], ["N", "2b", 0.25, 0.75, 0.0342], ["I", "2b", 0.25, 0.75, 0.6796]], "relaxed_in": "r²SCAN+rVV10", "starting_structure": "a measured one from the Crystallography Open Database"}, "values": {"host_band_gap_eV": 0.55, "stable_charges": [3, 2, 1, -1], "further_charges_may_be_stable": true, "transition_levels": [{"charges": "+3/+2", "above_valence_band_eV": 0.08, "below_conduction_band_eV": 0.47}, {"charges": "+2/+1", "above_valence_band_eV": 0.18, "below_conduction_band_eV": 0.36}, {"charges": "+1/-1", "above_valence_band_eV": 0.47, "below_conduction_band_eV": 0.07}]}, "ground_state": {"method": "r²SCAN+rVV10", "program": "our DFT code", "energy_above_hull_meV_per_atom": 0, "magnetic_order": "none"}, "notes_on_the_results": {"notes": ["Charges from +3 to −1 were calculated, in a supercell of 48 atoms whose images lie 10.6 Å apart. There, at one mean-value k-point, away from Γ, VASP relaxed 15 defect structures with PBEsol, and then, with r²SCAN+rVV10, the best at each charge that the defect held. A relaxation stops, often at its first step in the second functional, once it is predicted to gain under 4 meV more in the first or 8 meV in the second, and that gain is counted. One that runs out of steps may have up to 50 meV left. The size correction (after Kumagai and Oba) uses a static permittivity of 7 to 73 by axis, from our DFT code's perturbation theory with r²SCAN. That functional gives this crystal a direct gap of only 0.07 eV, so the permittivity is a rough one, from a coarse k-mesh that avoids the points of high symmetry.", "VASP then ran HSE06 on five of the defect's structures and on the perfect cell, with the atoms held. Those are the states that were stable in r²SCAN or might become so, and the hybrid hasn't tested any other charge. The valence-band top is the perfect cell's highest level, moved by r²SCAN's step from its k-point to the true top, and the gap of 0.5 eV is HSE06's by our DFT code. Spin–orbit coupling is left out, and may narrow that gap by up to a few tenths of an eV.", "As the Fermi level rises through the gap, the defect's charge goes from +3 to +2, then +1, then −1. (+3/+2) lies 0.08 eV above the valence-band top and 0.47 eV below the conduction-band bottom. (+2/+1) lies 0.18 eV above the valence-band top and 0.36 eV below the conduction-band bottom. (+1/−1) lies 0.47 eV above the valence-band top and 0.07 eV below the conduction-band bottom. It takes more than one electron at once, but there the charge 0 lies 0.07 eV higher by a hydrogen-like estimate, so near that a negative U isn't shown.", "Counting from the valence-band top, the study from r²SCAN+rVV10's energies, in the same gap, has (+3/+2) at 0.01 eV; (+2/+1) at 0.20 eV; (+1/−1) at 0.41 eV.", "At a charge of −1, it has 2 Ti at 2.71 Å and 1 N at 3.26 Å, where I had 2 Ti at 2.81 Å and 1 N at 3.20 Å. At a charge of +1, it has 2 Ti at 2.95 to 3.03 Å, 2 I at 3.08 Å and 1 N at 3.44 Å, where I had 2 Ti at 2.81 Å and 1 N at 3.20 Å. At a charge of +2, with one unpaired electron and 59% of the atoms' spin on one Te, it has 4 I at 3.02 to 3.68 Å, 2 Ti at 3.07 to 3.13 Å and 1 N at 3.50 Å, where I had 2 Ti at 2.81 Å and 1 N at 3.20 Å. At a charge of +3, it has 4 I at 3.05 to 3.15 Å, 2 Ti at 3.14 Å and 1 N at 3.50 Å, where I had 2 Ti at 2.81 Å and 1 N at 3.20 Å, and 2 I atoms have moved 0.8 to 0.9 Å towards the defect's site.", "That near the valence-band top, and at so high a charge, (+3/+2) and (+2/+1) may not lie in the gap at all, given the error of the correction for the cell's size.", "The charge +2 is stable by only 0.05 eV, which is within this method's error, so it may not be stable at all. The level (+1/−1) lies so near the conduction-band bottom that the charge −1 may not be stable.", "The remaining notes are on the crystal's structure and ground state.", "In r²SCAN+rVV10, a gap as narrow as this crystal's is often half the real one, or less."]}, "run_times": {"this_property": ["Our DFT code, r²SCAN single point, 2 runs (6 atoms): 8 s (80 k-points) and 13 s (720 k-points) on 4 vCPUs (AMD EPYC).", "Our DFT code, r²SCAN single point with band energies (6 atoms, 336 k-points, bands at 303 k-points): 7 s on 16 vCPUs (AMD EPYC).", "Our DFT code, r²SCAN single point with band energies, 2 runs (6 atoms, 336 k-points): 9 s (bands at 4 k-points) and 14 s (bands at 15 k-points) on 4 vCPUs (AMD EPYC).", "Our DFT code, HSE06 single point with band energies, 2 runs (6 atoms, 120 k-points): 52 s (bands at 2 k-points) and 69 s (bands at 4 k-points) on 16 vCPUs (AMD EPYC).", "Our DFT code, HSE06 single point (6 atoms, 120 k-points): 35 s on 16 vCPUs (AMD EPYC).", "Our DFT code, r²SCAN single point with band energies (6 atoms, 160 k-points, bands at 4 k-points): 9 s on 4 vCPUs (AMD EPYC).", "Our DFT code, r²SCAN DFPT permittivity and Born charges with their ground state (6 atoms, 64 k-points): 3.2 min on 4 vCPUs (AMD EPYC).", "Our DFT code, r²SCAN DFPT Γ-point phonons with their ground state (6 atoms, 64 k-points): 6.9 min on 4 vCPUs (AMD EPYC).", "pydefect, finite-size charge corrections, 20 runs: 2 to 3 s each on 4 vCPUs, summing to 54 s.", "Its runs, timed or not, include those on the perfect crystal, and the semilocal search for the defect's structures."]}}